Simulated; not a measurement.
{"formula": "GaSe", "space_group": "P6_3mc", "property": "piezoelectric response", "method": {"name": "r²SCAN+rVV10, from the Berry phases and stresses of strained cells, the Born charges and the vibrations at Γ, at 0 K, with the response to a field in r²SCAN", "program": "dft", "known_error": "In our tests of r²SCAN on three crystals like wurtzite, d₃₃ was 2 to 20% from the measured one, and a soft crystal's coefficients, or those whose electrons' and atoms' parts largely cancel, can be much further off."}, "notes": ["The coefficients are the independent ones of one domain, in Voigt's notation, with x along a and y in the plane of a and b. e is for a held strain, and d for a free crystal.", "The remaining notes are on the crystal's structure and ground state.", "The gap in r²SCAN+rVV10 is typically 20 to 30% too narrow, by our tests."], "caution": "Some of these results are doubtful; see the notes after them.", "structure": {"cell": {"a": 3.755, "c": 32.187}, "sites": [["Ga", "2a", 0, 0, 0], ["Ga", "2a", 0, 0, 0.0755], ["Ga", "2b", "1/3", "2/3", 0.2496], ["Ga", "2b", "1/3", "2/3", 0.3252], ["Se", "2a", 0, 0, 0.2137], ["Se", "2a", 0, 0, 0.3611], ["Se", "2b", "1/3", "2/3", 0.464], ["Se", "2b", "1/3", "2/3", 0.6115]], "relaxed_in": "r²SCAN+rVV10", "starting_structure": "a measured one from the Crystallography Open Database"}, "values": {"largest_longitudinal_e_C_per_m2": 0.02, "largest_longitudinal_d_pC_per_N": 0.7, "largest_shear_d_pC_per_N": 1.6, "size_of_hydrostatic_d_pC_per_N": 0.4, "largest_longitudinal_g_mV_m_per_N": 9.8, "largest_thickness_coupling_k2_percent": 0.0, "largest_shear_thickness_coupling_k2_percent": 0.0, "largest_clamped_film_e31f_C_per_m2": 0.01, "largest_harvesting_figure_GPa": 0.0, "e_C_per_m2": {"e15": 0.01, "e31": 0.0, "e33": 0.01}, "d_pC_per_N": {"d15": 1.6, "d31": 0.0, "d33": 0.4}, "elastic_constants_GPa": {"C11": 104, "C12": 27.7, "C13": 9.8, "C33": 33.0, "C44": 9.1}}, "ground_state": {"method": "r²SCAN+rVV10", "program": "dft", "energy_above_hull_meV_per_atom": 0, "magnetic_order": "none"}, "notes_on_the_results": {"notes": ["The longitudinal e is largest in size along any direction 43° from c, at +0.02 C/m². Of that, 0.00 comes from the electrons with the atoms held, and +0.02 from the atoms' shifts.", "A plate's most nearly longitudinal thickness vibration has a coupling k² of under 0.1%, however the plate is cut. A shear thickness vibration's k² is under 0.1% in any cut.", "In a film that its substrate holds in the plane, the transverse coefficient e₃₁,f, which is the charge on its faces for a stretch in the plane, is up to 0.01 C/m² in size, with the film's normal along any direction 55° from c. The harvesting figure e₃₁,f²/ε is under 0.1 GPa.", "In size, the largest longitudinal d is 0.7 pC/N, along any direction 49° from c. The largest voltage coefficient g of a plate with electrodes on its faces, which is d over the free crystal's permittivity, both along its normal, is 9.8 mV m/N, along any direction 40° from c. The largest shear coefficient of any cut is 1.6 pC/N in size, with the field along any direction normal to c, and the shear in a plane that contains the field. The hydrostatic coefficient, which is the polarisation that an equal pressure on all sides gives, is 0.4 pC/N in size. For a field along the polar axis, in whichever sense gives the larger result, the least of the three principal strain coefficients is 0.0 pC/N. That is no further from zero than its error of 0.8 pC/N, so its sign isn't settled.", "No total e here reaches 0.1 C/m², and two programs' values can differ by 0.02 C/m², so e and the figures that follow from it are rough.", "The lowest vibration at Γ, at 13 cm⁻¹, is too near zero to tell whether the crystal would distort."]}, "run_times": {"this_property": ["r²SCAN+rVV10 finite-difference Γ-point phonons with their ground state (16 atoms, 64 k-points): 11 min on 16 vCPUs (Intel Xeon).", "r²SCAN DFPT permittivity and Born charges with their ground state (16 atoms, 64 k-points, 512-point k-mesh for the field's response in a reduced basis): 3.5 min on 16 vCPUs (AMD EPYC).", "r²SCAN+rVV10 single point with Berry-phase polarisation, 3 runs (16 atoms, 81 k-points): 3.1 to 3.3 min each on 4 vCPUs (Intel Xeon), summing to 9.6 min.", "r²SCAN+rVV10 single point with Berry-phase polarisation, 2 runs (16 atoms, 81 k-points): 48 to 64 s each on 16 vCPUs (AMD EPYC).", "Together these used 4.9 vCPU-hours."]}}